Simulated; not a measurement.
{"formula": "Cs3LiCe2Se6", "space_group": "C2/m", "property": "Bader charges", "method": {"name": "r²SCAN+rVV10, with Bader's analysis of the density", "program": "our DFT code", "known_error": "In our tests on over 100 crystals, our DFT code's and VASP's mean charges of an element differed by 0.01 e in the median, and by about 0.3 e at most, in perchlorates, where our DFT code's match a calculation with all the electrons."}, "notes": ["A Bader charge is not an oxidation state: in a salt it's usually smaller, and in an alloy it also counts how the atoms share the space.", "Our own script averages the atoms' charges, and gives any maximum of the density on a bond between two like atoms of a non-metal or metalloid to those atoms.", "The remaining notes are on the crystal's structure and ground state.", "r²SCAN leaves the 4f electron of trivalent Ce at the Fermi level, which can make an insulator a metal. A partly filled 4f shell has several states in r²SCAN, and a calculation can end in one that is up to 0.1 eV per atom above the lowest.", "The gap in r²SCAN+rVV10 is typically 20 to 30% too narrow, by our tests."], "caution": "The crystal's structure or ground state is in some doubt; see the notes after the results.", "structure": {"cell": {"a": 7.392, "b": 12.838, "c": 8.593, "beta": 106.42}, "sites": [["Cs", "2a", 0, 0, 0], ["Cs", "4g", 0, 0.342, 0], ["Li", "2d", 0, 0.5, 0.5], ["Ce", "4h", 0, 0.1671, 0.5], ["Se", "4i", 0.2169, 0, 0.6809], ["Se", "8j", 0.2361, 0.3259, 0.6879]], "relaxed_in": "r²SCAN+rVV10", "starting_structure": "a calculated one from the Alexandria database"}, "values": {"mean_charges_e": {"Cs": 0.77, "Li": 0.92, "Ce": 1.86, "Se": -1.16}, "mean_basin_volumes_Å3": {"Cs": 37.4, "Li": 4.6, "Ce": 19.7, "Se": 39.1}}, "ground_state": {"method": "r²SCAN+rVV10", "program": "our DFT code", "energy_above_hull_meV_per_atom": 46, "magnetic_order": "none"}, "notes_on_the_results": {"notes": ["The remaining notes are on the crystal's structure and ground state.", "Its Ce comes out tetravalent, with no moment, which is doubtful in a compound without N, O, F or Cl: in our tests Ce was trivalent in all 30 such compounds that had a gap and a measured structure, though most of their formulas ask for that. So the real crystal, if it exists, may have moments on Ce, and then a narrower gap or none, whatever the method's usual error."]}, "run_times": {"this_property": ["Our DFT code, r²SCAN+rVV10 single point with Bader charges (12 atoms, 100 k-points): 35 s on 16 vCPUs (Intel Xeon)."]}}